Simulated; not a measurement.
{"formula": "HoRuB2", "space_group": "Pnma", "property": "Bader charges", "method": {"name": "r²SCAN, with Bader's analysis of the density", "program": "our DFT code", "known_error": "In our tests on ten compounds of lanthanides with 4f in the core, our DFT code's charge on the lanthanide was 0.03 to 0.08 e higher than VASP's, and no other element's differed by more."}, "notes": ["A Bader charge is not an oxidation state: in a salt it's usually smaller, and in an alloy it also counts how the atoms share the space.", "Our own script averages the atoms' charges, and gives any maximum of the density on a bond between two like atoms of a non-metal or metalloid to those atoms.", "Electrons between the atoms, as in an electride, count as an atom's unless the density has a maximum there.", "The remaining notes are on the crystal's structure and ground state.", "Ho is calculated as trivalent, with its 4f electrons held in the core, so their moment and levels are left out. Its PAW file is pslibrary's, regenerated with an added f projector that was set by agreement with VASP."], "values": {"mean_charges_e": {"Ho": 1.57, "Ru": -0.38, "B": -0.6}, "mean_basin_volumes_Å3": {"Ho": 13.9, "Ru": 16.7, "B": 9.2}}, "structure": {"cell": {"a": 5.859, "b": 5.283, "c": 6.326}, "sites": [["Ho", "4c", 0.0098, 0.25, 0.1639], ["Ru", "4c", 0.182, 0.25, 0.6819], ["B", "8d", 0.1319, 0.584, 0.4612]], "relaxed_in": "r²SCAN", "starting_structure": "a calculated one from the Materials Project"}, "ground_state": {"method": "r²SCAN", "program": "our DFT code", "energy_above_hull_meV_per_atom": 0, "magnetic_order_without_4f_moments": "none"}, "run_times": {"this_property": ["Our DFT code, r²SCAN single point with Bader charges (16 atoms, 448 k-points): 19 s on 16 vCPUs (AMD EPYC)."]}}